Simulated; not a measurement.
{"formula": "Ca2MgPt4Ga3", "space_group": "P-4m2", "property": "electric field gradients and quadrupole couplings", "method": {"name": "r²SCAN", "program": "dft", "known_error": "These runs use's own PAW data, which differ from the ground state's."}, "notes": ["The gradients are for atoms at rest. Vzz is the tensor's principal value of largest size. A coupling is the size of eQVzz/h, for the isotope's tabulated quadrupole moment Q (Stone, IAEA, INDC(NDS)-0833, 2021). A site's number counts its element's sites in the structure's order.", "Spin–orbit coupling is left out, which can move the gradients at and beside Pt. In our tests it moved some heavy elements' by next to nothing, and Bi's in Bi₂Se₃ by over half."], "caution": "Some of these results are doubtful; see the notes after them.", "structure": {"cell": {"a": 4.112, "c": 11.13}, "sites": [["Ca", "2g", 0, 0.5, 0.2548], ["Mg", "1a", 0, 0, 0], ["Pt", "1c", 0.5, 0.5, 0.5], ["Pt", "1d", 0, 0, 0.5], ["Pt", "2g", 0, 0.5, 0.8551], ["Ga", "1b", 0.5, 0.5, 0], ["Ga", "2g", 0, 0.5, 0.6315]], "relaxed_in": "r²SCAN", "starting_structure": "a calculated one from the Alexandria database"}, "values": {"sites": {"Ca": {"Vzz_1e21_V_per_m2": 1.39, "asymmetry": 0.25, "isotope": "43Ca", "quadrupole_coupling_size_MHz": 1.37, "highest_NQR_line_MHz": 0.292}, "Mg": {"Vzz_1e21_V_per_m2": 0.08, "asymmetry": 0.0, "isotope": "25Mg", "quadrupole_coupling_size_MHz": 0.382, "highest_NQR_line_MHz": 0.115}, "Pt1": {"Vzz_1e21_V_per_m2": 11.2, "asymmetry": 0.0, "Vzz_axis": "along c"}, "Pt2": {"Vzz_1e21_V_per_m2": 10.6, "asymmetry": 0.0, "Vzz_axis": "along c"}, "Pt3": {"Vzz_1e21_V_per_m2": 21.1, "asymmetry": 0.99}, "Ga1": {"Vzz_1e21_V_per_m2": -1.63, "asymmetry": 0.0, "isotope": "69Ga", "quadrupole_coupling_size_MHz": 6.74, "highest_NQR_line_MHz": 3.37}, "Ga2": {"Vzz_1e21_V_per_m2": -6.13, "asymmetry": 0.02, "isotope": "69Ga", "quadrupole_coupling_size_MHz": 25.3, "highest_NQR_line_MHz": 12.7}}}, "ground_state": {"method": "r²SCAN", "program": "dft", "energy_above_hull_meV_per_atom": 3, "magnetic_order": "none"}, "notes_on_the_results": {"notes": ["By Löwdin's projections in the DFT code, Pt1's d orbitals hold 9.00 electrons, and dxy + dx²−y² − (dxz + dyz)/2 − dz² is −0.09, with z along the axis of Vzz; Pt2's d orbitals hold 9.00 electrons, and dxy + dx²−y² − (dxz + dyz)/2 − dz² is −0.08, with z along the axis of Vzz; Pt3's d orbitals hold 9.20 electrons, and dxy + dx²−y² − (dxz + dyz)/2 − dz² is −0.12, with z along the axis of Vzz. These counts move charge from anions to cations, so they compare only between sites with like neighbours, and to about 0.03 electron. A positive imbalance makes Vzz more positive, but uneven p orbitals, which aren't counted, often outweigh it.", "The gradient at Pt1, Pt2 and Pt3 is what is left of large parts that cancel.", "At Ca, Mg, Ga1 and Ga2, a coarser mesh of k-points may change the gradient by up to a quarter, or by 0.04 × 10²¹ V/m² where it is small.", "We haven't compared a gradient at Pt1, Pt2 and Pt3 with measurement, so the known error doesn't cover it.", "Where the asymmetry is near 1, Vzz's sign and axis say little."]}, "run_times": {"this_property": ["r²SCAN single point with electric field gradients (10 atoms, 1,960 k-points): 2.0 min on 4 vCPUs (Intel Xeon).", "r²SCAN single point with electric field gradients on a coarser k-mesh as a check (10 atoms, 968 k-points): 76 s on 4 vCPUs (Intel Xeon).", "r²SCAN single point (10 atoms, 432 k-points): 43 s on 4 vCPUs (AMD EPYC).", "Together these used 16 vCPU-minutes."]}}